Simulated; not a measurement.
{"formula": "CsBe2ScF8", "space_group": "R-3", "property": "Bader charges", "method": {"name": "r²SCAN, with Bader's analysis of the density", "program": "our DFT code", "known_error": "In our tests on over 100 crystals, our DFT code's and VASP's mean charges of an element differed by 0.01 e in the median, and by about 0.3 e at most, in perchlorates, where our DFT code's match a calculation with all the electrons."}, "notes": ["Sites are numbered by element in the order of the structure's list, and are given only where an element's atoms differ by 0.05 e or more.", "A Bader charge is not an oxidation state: in a salt it's usually smaller, and in an alloy it also counts how the atoms share the space.", "Our own script averages the atoms' charges, and gives any maximum of the density on a bond between two like atoms of a non-metal or metalloid to those atoms.", "The remaining notes are on the crystal's structure and ground state.", "The gap of a halide in r²SCAN is typically 25 to 35% too narrow, by our tests."], "structure": {"cell": {"a": 5.025, "c": 25.48}, "sites": [["Cs", "3a", 0, 0, 0], ["Be", "6c", 0, 0, 0.2361], ["Sc", "3b", 0, 0, 0.5], ["F", "6c", 0, 0, 0.2943], ["F", "18f", 0.0214, 0.4028, 0.8797]], "relaxed_in": "r²SCAN", "starting_structure": "a calculated one from the Alexandria database"}, "values": {"mean_charges_e": {"Cs": 0.95, "Be": 1.78, "Sc": 2.29, "F": -0.85}, "charges_of_unlike_sites_e": {"F1": -0.9, "F2": -0.84}, "mean_basin_volumes_Å3": {"Cs": 37.5, "Be": 1.3, "Sc": 8.1, "F": 16.5}}, "ground_state": {"method": "r²SCAN", "program": "our DFT code", "energy_above_hull_meV_per_atom": 9, "magnetic_order": "none"}, "notes_on_the_results": {"notes": ["The basins leave out 3% of the cell, where the density is under 0.001 electrons per bohr³."]}, "run_times": {"this_property": ["Our DFT code, r²SCAN single point with Bader charges (12 atoms, 242 k-points): 22 s on 4 vCPUs (Intel Xeon)."]}}